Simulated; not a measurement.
{"case": "Te in place of Ge or Si at the interface of Si₀.₇₅Ge₀.₂₅ on Si(110)", "method": "The results below are calculated by density functional theory, and not measured. Each follows the name of its functional. The learned potential PET-MAD relaxed 198 starting structures. From its lowest and displacements of the best, r²SCAN in our DFT code (PAW, 500 eV, Gaussian smearing of 0.1 eV) relaxed 28 to 0.02 eV/Å on a shifted 3×3 k-mesh, and gave the listed sites' values on 7×7. The cell keeps the clean superlattice's size. HSE06, also in our DFT code, ran on the whole cell at r²SCAN's structures. Its value is its difference from r²SCAN on 3×3, added to r²SCAN's. Taking that on 2×2 instead moves the energies and shifts that are given by up to 0.01 eV. Band edges are the bulk crystal's in the same functional, placed in the cell by the potential at its atoms. For the lower density, only each region's lowest site, and any undistorted rival of a distorted one, were relaxed again by r²SCAN in a wider cell, with spin where they had it and values on 3×4. The meshes leave a change of under about 0.03 eV between the densities unresolved. A site has spin only where a moment is given. Nothing has spin–orbit coupling.", "check_against_measurements": "Eight partition energies, of B, P and As between Si or Ge and SiGe and of Be and Zn at junctions on GaAs and InP, were compared with values worked out from measured concentrations, after scaling to the measured alloy where that differed. r²SCAN had the preferred side right in all eight and missed them by 0.05 eV (root mean square), and HSE06 by 0.07 eV, against 0.12 eV for guessing no preference. Arsenic was tested only against Ge, and the values on Si are means over two ordered alloys, of which that with 25% Ge gave P no preference. No measurement tested the segregation energies to the interface itself, the shifts, the offsets, any interstitial, any other dopant or host, or any other sort of junction.", "numerical_checks": "In 13 cases at such junctions, r²SCAN single points in VASP came within 0.02 eV of our DFT code's for one segregation energy each and any shift, and a finer k-mesh moved those by up to 0.02 eV. A longer search found no lower site for that energy. In eight more, with Li, Na, Cu, Br, Tl, Pb, Sc and Cd, r²SCAN in VASP came within 0.03 eV.", "limits": "This is one ordered interface at 0 K, with one dopant atom in each cell. It has no steps, dislocations, vacancies, clusters or second phases, which can dominate a real sample, and nothing tests whether so much of the dopant would dissolve.", "interface": "Calculated figures here are r²SCAN's, unless another method is named. The cell is a coherent (110) superlattice of 27 Å of Si and 27 Å of Si₀.₇₅Ge₀.₂₅, in the diamond structure, at r²SCAN's lattice constant of Si (a = 5.444 Å). The Si₀.₇₅Ge₀.₂₅ is compressed by 0.9% in the plane. The Si₀.₇₅Ge₀.₂₅ is an ordered stand-in for the random alloy, in which every atom has one Ge and three Si neighbours. The atoms and the period were relaxed in r²SCAN from the ideal lattice's sites. No intermixed or stepped interface was tried, and there are no dislocations.", "definitions": "The segregation energy is that of the cell with Te on the lowest site found at the interface, less that with it on the lowest found in one side's interior, both in place of Ge or Si. It is negative where the dopant prefers the interface, which reaches from about 5.0 Å under the boundary to 3.9 Å over it. The boundary is the height at which Si, below, meets Si₀.₇₅Ge₀.₂₅. The energies in sites count from that lowest site at the interface. Every cell is neutral and has one dopant, so in an interior too the dopants form a sheet. Its carriers can pass to the other side, 1 to 2 nm away, so that reference isn't a bulk crystal's at a set Fermi level. The shift is the rise that the dopant gives to the bands of Si₀.₇₅Ge₀.₂₅ against those of Si, from the electrostatic potential at each side's deep atoms, followed along its slope to the boundary. Only one of the cell's two interfaces is doped. An offset is the edge of Si₀.₇₅Ge₀.₂₅ less that of Si. Te was also tried as an interstitial, with DFT only where the potential put that near the lowest. Sites that replace different atoms are compared at the chemical potentials that the crystals Si and Si₃Ge set.", "warnings": ["The alloy is one ordered arrangement. In r²SCAN two such alloys on Si departed from a steady trend with Ge by about 0.1 eV in the conduction offset and 0.06 eV in donors' energies, so smaller values needn't have a random alloy's sign."], "dopant_density_in_1e14_per_cm2": 1.19, "segregation_energy_eV": {"from the interior of Si": {"r2SCAN": -0.05, "HSE06": -0.06}, "from the interior of Si₀.₇₅Ge₀.₂₅": {"r2SCAN": 0.01, "HSE06": 0.01}}, "band_offset_shift_eV": {"r2SCAN": null, "HSE06": null}, "lowest_site_at_the_interface": {"relaxed_in": "r2SCAN", "place": "the first atomic layer of Si₀.₇₅Ge₀.₂₅", "sort": "in place of Ge", "height_over_the_boundary_A": 0.9, "neighbours": "3 Si at 2.64 to 2.65 Å and 1 Ge at 2.74 Å", "replaces_atom": 119}, "partition_energy_eV": {"inside Si₀.₇₅Ge₀.₂₅ less inside Si": {"r2SCAN": -0.06, "HSE06": -0.07}}, "band_offsets_eV": {"r2SCAN": {"clean": {"valence": 0.18, "conduction": -0.09}}, "HSE06": {"clean": {"valence": 0.2, "conduction": -0.09}}}, "at_a_lower_density_in_r2SCAN": {"dopant_density_in_1e14_per_cm2": 0.6, "segregation_energy_eV": {"from the interior of Si": -0.07, "from the interior of Si₀.₇₅Ge₀.₂₅": 0.03}, "band_offset_shift_eV": null, "neighbours_at_the_interface": "3 Si at 2.64 to 2.66 Å and 1 Ge at 2.76 Å"}, "sites": [{"relaxed_in": "r2SCAN", "place": "the interior of Si", "sort": "in place of Si", "height_over_the_boundary_A": -14.4, "neighbours": "4 Si at 2.66 Å", "replaces_atom": 49, "counts_as_the_interface": false, "energy_eV": {"r2SCAN": 0.05, "HSE06": 0.06}}, {"relaxed_in": "r2SCAN", "place": "the fifth atomic layer of Si", "sort": "in place of Si", "height_over_the_boundary_A": -8.7, "neighbours": "4 Si at 2.66 Å", "replaces_atom": 73, "counts_as_the_interface": false, "energy_eV": {"r2SCAN": 0.06}}, {"relaxed_in": "r2SCAN", "place": "the third atomic layer of Si", "sort": "in place of Si", "height_over_the_boundary_A": -4.8, "neighbours": "4 Si at 2.66 to 2.67 Å", "replaces_atom": 91, "counts_as_the_interface": true, "energy_eV": {"r2SCAN": 0.06}, "band_offset_shift_eV": {"r2SCAN": null}}, {"relaxed_in": "r2SCAN", "place": "the second atomic layer of Si", "sort": "in place of Si", "height_over_the_boundary_A": -2.9, "neighbours": "4 Si at 2.65 to 2.66 Å", "replaces_atom": 103, "counts_as_the_interface": true, "energy_eV": {"r2SCAN": 0.06}, "band_offset_shift_eV": {"r2SCAN": null}}, {"relaxed_in": "r2SCAN", "place": "the first atomic layer of Si", "sort": "in place of Si", "height_over_the_boundary_A": -1.0, "neighbours": "3 Si at 2.64 to 2.65 Å and 1 Ge at 2.72 Å", "replaces_atom": 105, "counts_as_the_interface": true, "energy_eV": {"r2SCAN": 0.04, "HSE06": 0.05}, "band_offset_shift_eV": {"r2SCAN": null, "HSE06": null}}, {"relaxed_in": "r2SCAN", "place": "the first atomic layer of Si₀.₇₅Ge₀.₂₅", "sort": "in place of Ge", "height_over_the_boundary_A": 0.9, "neighbours": "3 Si at 2.64 to 2.65 Å and 1 Ge at 2.74 Å", "replaces_atom": 119, "counts_as_the_interface": true, "energy_eV": {"r2SCAN": 0.0, "HSE06": 0.0}, "band_offset_shift_eV": {"r2SCAN": null, "HSE06": null}}, {"relaxed_in": "r2SCAN", "place": "the interior of Si₀.₇₅Ge₀.₂₅", "sort": "in place of Ge", "height_over_the_boundary_A": 12.6, "neighbours": "3 Si at 2.63 to 2.66 Å and 1 Ge at 2.74 Å", "replaces_atom": 167, "counts_as_the_interface": false, "energy_eV": {"r2SCAN": -0.01, "HSE06": -0.01}}, {"relaxed_in": "r2SCAN", "place": "the interior of Si₀.₇₅Ge₀.₂₅", "sort": "in place of Si", "height_over_the_boundary_A": 12.7, "neighbours": "3 Si at 2.63 to 2.67 Å and 1 Ge at 2.71 Å", "replaces_atom": 163, "counts_as_the_interface": false, "energy_eV": {"r2SCAN": 0.09}}], "change_in_an_electrons_potential_energy": {"about": "In r²SCAN, with the dopant on that lowest site: the median over the other atoms in slices of 4 Å, against the deep atoms of Si.", "height_over_the_boundary_A": [-25, -21, -17, -13, -10, -6, -2, 2, 6, 10, 14, 18, 21, 25], "eV": [0.04, 0.03, 0.02, 0.01, -0.03, -0.09, -0.27, -0.32, -0.16, -0.05, 0.0, 0.02, 0.03, 0.04]}, "why_null": ["For r²SCAN's shift, HSE06's shift, the lower density's shift and a shift in sites: the doped cell has a partly filled band or bent bands, so that the shift depends on where it's read."], "structures": {"about": "Cartesian positions in Å, both relaxed in r²SCAN. The doped one has the lowest site at the interface, and began from PET-MAD's relaxed structure. Atoms count from 1.", "cell": [[9.4299, 0.0, 0.0], [3.1433, 8.8906, 0.0], [0.0, 0.0, 54.2579]], "boundary_z": 26.69, "clean": ["Si -0.015 0.019 0.723", "Si 6.272 4.464 0.723", "Si 7.082 6.674 0.694", "Si 0.796 2.229 0.694", "Si 7.061 -0.008 0.693", "Si 3.918 4.437 0.693", "Si 3.150 2.212 0.707", "Si 9.436 6.657 0.707", "Si 3.925 7.783 2.631", "Si 7.069 3.338 2.630", "Si 6.284 7.782 2.619", "Si 9.428 3.337 2.619", "Si 6.284 1.113 2.619", "Si 3.141 5.558 2.619", "Si 3.930 1.110 2.634", "Si 10.217 5.555 2.634", "Si 3.139 2.227 4.552", "Si 9.427 6.672 4.551", "Si 7.069 6.668 4.545", "Si 0.782 2.223 4.546", "Si 7.073 0.002 4.546", "Si 3.929 4.448 4.546", "Si 0.000 0.000 4.557", "Si 6.286 4.445 4.557", "Si 3.926 1.113 6.475", "Si 10.213 5.559 6.475", "Si 6.285 7.780 6.472", "Si 9.428 3.336 6.473", "Si 3.928 7.780 6.479", "Si 7.071 3.335 6.480", "Si 6.285 1.113 6.472", "Si 3.141 5.558 6.472", "Si -0.002 0.001 8.402", "Si 6.284 4.447 8.402", "Si 7.071 6.669 8.398", "Si 0.784 2.224 8.399", "Si 7.070 0.001 8.398", "Si 3.926 4.446 8.398", "Si 3.141 2.224 8.400", "Si 9.428 6.669 8.401", "Si 3.927 7.781 10.326", "Si 7.070 3.336 10.326", "Si 6.285 7.781 10.324", "Si 9.428 3.336 10.324", "Si 6.285 1.113 10.324", "Si 3.142 5.558 10.324", "Si 3.928 1.112 10.325", "Si 10.214 5.558 10.325", "Si 3.141 2.223 12.250", "Si 9.428 6.669 12.249", "Si 7.070 6.669 12.249", "Si 0.784 2.224 12.249", "Si 7.070 0.001 12.249", "Si 3.927 4.446 12.249", "Si -0.002 0.001 12.250", "Si 6.284 4.446 12.251", "Si 3.927 1.113 14.175", "Si 10.214 5.558 14.175", "Si 6.285 7.781 14.175", "Si 9.428 3.335 14.175", "Si 3.928 7.780 14.174", "Si 7.071 3.335 14.174", "Si 6.285 1.112 14.175", "Si 3.142 5.558 14.175", "Si -0.001 0.001 16.098", "Si 6.285 4.446 16.099", "Si 7.071 6.669 16.100", "Si 0.784 2.223 16.100", "Si 7.071 0.001 16.101", "Si 3.927 4.447 16.100", "Si 3.142 2.224 16.099", "Si 9.428 6.669 16.100", "Si 3.928 7.780 18.023", "Si 7.071 3.335 18.023", "Si 6.285 7.780 18.025", "Si 9.429 3.335 18.026", "Si 6.285 1.112 18.026", "Si 3.142 5.557 18.027", "Si 3.927 1.113 18.024", "Si 10.214 5.557 18.024", "Si 3.142 2.222 19.949", "Si 9.429 6.668 19.949", "Si 7.071 6.670 19.952", "Si 0.785 2.224 19.952", "Si 7.071 0.000 19.952", "Si 3.929 4.445 19.952", "Si -0.001 0.002 19.945", "Si 6.285 4.447 19.945", "Si 3.930 1.110 21.873", "Si 10.217 5.555 21.873", "Si 6.284 7.779 21.879", "Si 9.427 3.334 21.879", "Si 3.926 7.782 21.868", "Si 7.070 3.336 21.867", "Si 6.287 1.113 21.878", "Si 3.144 5.558 21.877", "Si 0.000 -0.002 23.793", "Si 6.287 4.443 23.793", "Si 7.073 6.667 23.804", "Si 0.787 2.222 23.804", "Si 7.071 0.000 23.804", "Si 3.929 4.446 23.805", "Si 3.141 2.227 23.791", "Si 9.427 6.672 23.791", "Si 3.941 7.763 25.700", "Si 7.084 3.317 25.700", "Si 6.295 7.789 25.729", "Si 9.438 3.343 25.729", "Si 6.274 1.107 25.730", "Si 3.131 5.552 25.730", "Si 3.920 1.123 25.716", "Si 10.207 5.568 25.717", "Si 3.149 2.214 27.658", "Si 9.435 6.659 27.658", "Si 7.085 6.703 27.667", "Si 0.799 2.258 27.667", "Si 7.035 -0.001 27.667", "Si 3.892 4.444 27.667", "Ge -0.014 0.020 27.631", "Ge 6.273 4.465 27.631", "Si 3.937 1.100 29.586", "Si 10.224 5.545 29.586", "Si 6.313 7.774 29.617", "Si 9.456 3.328 29.617", "Ge 3.931 7.776 29.623", "Ge 7.075 3.331 29.623", "Si 6.283 1.084 29.617", "Si 3.139 5.530 29.617", "Si -0.003 0.005 31.581", "Si 6.283 4.451 31.580", "Si 7.046 6.670 31.565", "Si 0.760 2.225 31.566", "Si 7.080 0.026 31.566", "Si 3.936 4.472 31.566", "Ge 3.138 2.232 31.533", "Ge 9.424 6.676 31.532", "Si 3.937 7.769 33.492", "Si 7.080 3.324 33.492", "Si 6.283 7.753 33.515", "Si 9.427 3.308 33.515", "Si 6.313 1.106 33.515", "Si 3.169 5.551 33.515", "Ge 3.934 1.104 33.529", "Ge 10.220 5.550 33.529", "Si 3.139 2.230 35.480", "Si 9.425 6.675 35.481", "Si 7.078 6.693 35.465", "Si 0.792 2.247 35.465", "Si 7.047 0.003 35.465", "Si 3.904 4.448 35.465", "Ge -0.004 0.006 35.440", "Ge 6.283 4.451 35.440", "Si 3.936 1.102 37.393", "Si 10.223 5.547 37.392", "Si 6.312 7.774 37.415", "Si 9.456 3.329 37.414", "Ge 3.933 7.771 37.436", "Ge 7.078 3.326 37.435", "Si 6.283 1.085 37.415", "Si 3.140 5.530 37.415", "Si -0.006 0.008 39.385", "Si 6.281 4.453 39.384", "Si 7.047 6.672 39.365", "Si 0.760 2.227 39.365", "Si 7.077 0.024 39.365", "Si 3.934 4.470 39.365", "Ge 3.139 2.228 39.342", "Ge 9.425 6.673 39.341", "Si 3.935 7.770 41.296", "Si 7.079 3.325 41.295", "Si 6.282 7.753 41.316", "Si 9.426 3.308 41.316", "Si 6.312 1.106 41.315", "Si 3.169 5.552 41.315", "Ge 3.934 1.104 41.338", "Ge 10.220 5.550 41.338", "Si 3.136 2.231 43.287", "Si 9.423 6.676 43.287", "Si 7.076 6.692 43.266", "Si 0.789 2.247 43.266", "Si 7.046 0.004 43.266", "Si 3.903 4.450 43.265", "Ge -0.005 0.005 43.245", "Ge 6.281 4.450 43.244", "Si 3.934 1.103 45.199", "Si 10.221 5.549 45.199", "Si 6.313 7.775 45.215", "Si 9.456 3.330 45.215", "Ge 3.934 7.772 45.240", "Ge 7.077 3.327 45.240", "Si 6.281 1.086 45.216", "Si 3.138 5.531 45.215", "Si -0.008 0.010 47.188", "Si 6.279 4.455 47.188", "Si 7.047 6.672 47.166", "Si 0.760 2.227 47.166", "Si 7.076 0.025 47.165", "Si 3.932 4.470 47.165", "Ge 3.139 2.228 47.151", "Ge 9.426 6.673 47.151", "Si 3.932 7.773 49.100", "Si 7.076 3.328 49.100", "Si 6.279 7.753 49.114", "Si 9.423 3.308 49.114", "Si 6.313 1.108 49.114", "Si 3.170 5.553 49.114", "Ge 3.935 1.102 49.148", "Ge 10.222 5.549 49.149", "Si 3.134 2.234 51.095", "Si 9.420 6.680 51.095", "Si 7.074 6.695 51.063", "Si 0.788 2.250 51.063", "Si 7.045 0.005 51.064", "Si 3.902 4.451 51.064", "Ge -0.003 0.003 51.057", "Ge 6.283 4.449 51.057", "Si 3.921 1.121 53.023", "Si 10.208 5.566 53.023", "Si 6.323 7.781 53.014", "Si 9.467 3.336 53.014", "Ge 3.941 7.761 53.052", "Ge 7.085 3.316 53.051", "Si 6.271 1.078 53.013", "Si 3.128 5.523 53.013"], "doped": ["Si -0.008 0.021 0.706", "Si 6.279 4.466 0.706", "Si 7.088 6.676 0.677", "Si 0.802 2.231 0.677", "Si 7.068 -0.006 0.677", "Si 3.925 4.439 0.677", "Si 3.155 2.215 0.691", "Si 9.442 6.661 0.691", "Si 3.932 7.785 2.611", "Si 7.075 3.340 2.611", "Si 6.290 7.784 2.600", "Si 9.434 3.339 2.600", "Si 6.290 1.116 2.600", "Si 3.147 5.561 2.600", "Si 3.936 1.111 2.614", "Si 10.223 5.556 2.614", "Si 3.146 2.229 4.529", "Si 9.433 6.674 4.529", "Si 7.076 6.670 4.524", "Si 0.789 2.225 4.524", "Si 7.079 0.004 4.524", "Si 3.935 4.449 4.524", "Si 0.005 0.002 4.534", "Si 6.292 4.448 4.535", "Si 3.933 1.115 6.450", "Si 10.220 5.560 6.450", "Si 6.291 7.783 6.448", "Si 9.434 3.338 6.448", "Si 3.934 7.781 6.455", "Si 7.078 3.336 6.455", "Si 6.291 1.115 6.448", "Si 3.147 5.560 6.448", "Si 0.004 0.004 8.374", "Si 6.291 4.449 8.375", "Si 7.078 6.671 8.371", "Si 0.791 2.225 8.371", "Si 7.077 0.002 8.371", "Si 3.934 4.448 8.371", "Si 3.148 2.226 8.373", "Si 9.435 6.671 8.373", "Si 3.934 7.781 10.295", "Si 7.078 3.336 10.297", "Si 6.291 7.782 10.295", "Si 9.435 3.337 10.295", "Si 6.291 1.114 10.295", "Si 3.148 5.560 10.295", "Si 3.934 1.113 10.296", "Si 10.221 5.559 10.296", "Si 3.148 2.225 12.218", "Si 9.435 6.671 12.218", "Si 7.078 6.670 12.217", "Si 0.791 2.225 12.217", "Si 7.078 0.002 12.217", "Si 3.934 4.447 12.217", "Si 0.005 0.003 12.216", "Si 6.291 4.448 12.219", "Si 3.935 1.113 14.140", "Si 10.222 5.558 14.140", "Si 6.291 7.782 14.140", "Si 9.435 3.337 14.140", "Si 3.935 7.781 14.137", "Si 7.078 3.336 14.140", "Si 6.291 1.114 14.140", "Si 3.148 5.559 14.140", "Si 0.005 0.002 16.057", "Si 6.292 4.447 16.062", "Si 7.078 6.669 16.063", "Si 0.791 2.224 16.063", "Si 7.078 0.001 16.063", "Si 3.935 4.446 16.063", "Si 3.148 2.225 16.062", "Si 9.435 6.670 16.062", "Si 3.936 7.779 17.974", "Si 7.079 3.334 17.983", "Si 6.292 7.782 17.985", "Si 9.435 3.337 17.985", "Si 6.290 1.113 17.986", "Si 3.148 5.558 17.985", "Si 3.934 1.113 17.983", "Si 10.221 5.558 17.983", "Si 3.149 2.224 19.906", "Si 9.435 6.669 19.906", "Si 7.078 6.668 19.908", "Si 0.792 2.224 19.908", "Si 7.077 0.001 19.908", "Si 3.936 4.445 19.908", "Si 0.003 0.004 19.889", "Si 6.291 4.447 19.903", "Si 3.936 1.105 21.824", "Si 10.227 5.554 21.824", "Si 6.291 7.778 21.831", "Si 9.430 3.337 21.830", "Si 3.936 7.778 21.803", "Si 7.075 3.338 21.825", "Si 6.292 1.118 21.830", "Si 3.151 5.558 21.831", "Si -0.005 0.016 23.707", "Si 6.294 4.443 23.753", "Si 7.086 6.663 23.751", "Si 0.793 2.230 23.754", "Si 7.071 0.002 23.754", "Si 3.937 4.437 23.751", "Si 3.142 2.223 23.735", "Si 9.438 6.675 23.735", "Si 4.028 7.647 25.457", "Si 7.083 3.327 25.667", "Si 6.348 7.783 25.686", "Si 9.431 3.365 25.661", "Si 6.265 1.126 25.661", "Si 3.127 5.505 25.686", "Si 3.915 1.131 25.668", "Si 10.209 5.582 25.668", "Si 3.200 2.214 27.636", "Si 9.427 6.617 27.636", "Si 7.087 6.702 27.643", "Si 0.889 2.503 27.648", "Si 6.784 0.002 27.648", "Si 3.900 4.449 27.643", "Te -0.008 0.020 27.603", "Ge 6.279 4.465 27.606", "Si 3.931 1.115 29.588", "Si 10.219 5.562 29.588", "Si 6.384 7.771 29.613", "Si 9.450 3.353 29.644", "Ge 4.032 7.642 29.860", "Ge 7.071 3.344 29.614", "Si 6.270 1.104 29.644", "Si 3.126 5.467 29.613", "Si -0.018 0.033 31.641", "Si 6.287 4.454 31.582", "Si 7.057 6.668 31.577", "Si 0.763 2.237 31.577", "Si 7.074 0.032 31.577", "Si 3.942 4.465 31.577", "Ge 3.137 2.228 31.548", "Ge 9.434 6.681 31.548", "Si 3.942 7.769 33.520", "Si 7.081 3.330 33.494", "Si 6.287 7.751 33.521", "Si 9.425 3.312 33.525", "Si 6.317 1.114 33.525", "Si 3.177 5.552 33.521", "Ge 3.939 1.100 33.543", "Ge 10.231 5.549 33.543", "Si 3.141 2.233 35.488", "Si 9.429 6.679 35.488", "Si 7.083 6.694 35.469", "Si 0.796 2.251 35.470", "Si 7.050 0.006 35.471", "Si 3.909 4.450 35.469", "Ge -0.001 0.010 35.463", "Ge 6.286 4.455 35.445", "Si 3.940 1.104 37.396", "Si 10.227 5.550 37.396", "Si 6.319 7.777 37.418", "Si 9.461 3.332 37.418", "Ge 3.941 7.770 37.451", "Ge 7.084 3.327 37.439", "Si 6.286 1.087 37.418", "Si 3.143 5.531 37.418", "Si -0.001 0.011 39.392", "Si 6.286 4.455 39.385", "Si 7.052 6.673 39.366", "Si 0.765 2.228 39.366", "Si 7.082 0.027 39.366", "Si 3.939 4.472 39.366", "Ge 3.143 2.231 39.345", "Ge 9.430 6.677 39.345", "Si 3.940 7.772 41.298", "Si 7.083 3.327 41.294", "Si 6.287 7.755 41.314", "Si 9.430 3.310 41.314", "Si 6.317 1.109 41.314", "Si 3.174 5.554 41.314", "Ge 3.940 1.105 41.338", "Ge 10.227 5.550 41.338", "Si 3.142 2.233 43.284", "Si 9.429 6.679 43.284", "Si 7.083 6.695 43.262", "Si 0.796 2.250 43.262", "Si 7.052 0.006 43.263", "Si 3.908 4.451 43.262", "Ge 0.000 0.009 43.245", "Ge 6.287 4.454 43.242", "Si 3.939 1.106 45.194", "Si 10.226 5.551 45.194", "Si 6.318 7.778 45.210", "Si 9.461 3.333 45.210", "Ge 3.940 7.773 45.237", "Ge 7.083 3.328 45.235", "Si 6.286 1.088 45.210", "Si 3.143 5.533 45.210", "Si -0.002 0.012 47.181", "Si 6.285 4.457 47.180", "Si 7.052 6.675 47.158", "Si 0.765 2.229 47.158", "Si 7.082 0.028 47.158", "Si 3.939 4.473 47.158", "Ge 3.143 2.232 47.144", "Ge 9.430 6.677 47.144", "Si 3.938 7.777 49.091", "Si 7.081 3.331 49.091", "Si 6.284 7.756 49.105", "Si 9.428 3.310 49.105", "Si 6.319 1.112 49.105", "Si 3.175 5.557 49.105", "Ge 3.941 1.104 49.138", "Ge 10.227 5.550 49.138", "Si 3.140 2.237 51.083", "Si 9.427 6.682 51.083", "Si 7.082 6.698 51.051", "Si 0.795 2.252 51.052", "Si 7.050 0.008 51.052", "Si 3.907 4.453 51.051", "Ge 0.002 0.007 51.046", "Ge 6.288 4.452 51.045", "Si 3.927 1.123 53.009", "Si 10.214 5.569 53.009", "Si 6.329 7.784 52.999", "Si 9.472 3.339 52.999", "Ge 3.948 7.762 53.036", "Ge 7.091 3.317 53.036", "Si 6.277 1.080 52.999", "Si 3.134 5.525 52.999"]}, "run_times": ["r²SCAN relaxation in our DFT code, 29 runs (224 atoms): 134 to 662 s each on 16 vCPUs (AMD EPYC).", "search of the dopant's sites with the learned potential PET-MAD (224 atoms): 473 s on 16 vCPUs (Intel Xeon).", "r²SCAN single point in our DFT code, 14 runs (2 to 224 atoms): 4 to 381 s each on 16 vCPUs (AMD EPYC).", "run in our DFT code that needed a larger machine, 6 runs (224 atoms): 328 to 418 s each on 16 vCPUs (AMD EPYC).", "r²SCAN single point in our DFT code, 19 runs (224 to 448 atoms): 200 to 694 s each on 32 vCPUs (AMD EPYC).", "HSE06 single point in our DFT code, 5 runs (224 atoms): 170 to 526 s each on 60 vCPUs (AMD EPYC, Intel Xeon).", "HSE06 single point in our DFT code, 2 runs (2 to 8 atoms): 7 to 12 s each on 16 vCPUs (AMD EPYC).", "HSE06 single point in our DFT code, 5 runs (224 atoms): 107 to 166 s each on 32 vCPUs (AMD EPYC).", "r²SCAN relaxation in our DFT code, 4 runs (448 atoms): 118 to 626 s each on 32 vCPUs (AMD EPYC).", "r²SCAN band edges of a bulk crystal in our DFT code, 4 runs (2 to 8 atoms): 4 to 16 s each on 16 vCPUs (AMD EPYC).", "HSE06 band edges of a bulk crystal in our DFT code, 2 runs (2 to 8 atoms): 6 to 18 s each on 16 vCPUs (AMD EPYC)."]}